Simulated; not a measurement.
{"formula": "PtSbS", "space_group": "P2_13", "property": "surface energy and work function", "of": {"face": "(1 0 0)", "termination": "SbS, with Pt at 0.68 Å beneath it as cut"}, "method": {"name": "r²SCAN on a slab", "program": "dft", "known_error": "In our r²SCAN tests, work functions were 0.2 eV too low on average and up to 0.7 (37 faces of 16 crystals), and five elements' mean surface energies within 21% of measurement; compounds' are untested."}, "notes": ["The surface stress is rough: in our test on one face of a metal, it went from 0.8 to 1.9 N/m with the mesh and the thickness.", "The cut breaks 5.1 Pt–S (2.58 Å) and 5.1 Pt–Sb (2.64 Å) bonds per nm², for the two new faces together.", "The slab is bare and stoichiometric. A learned potential (PET-OMat) chose its cut and starting positions, from which r²SCAN relaxed it. A reconstruction may have been missed, and no other thickness was tried.", "The values leave out spin–orbit coupling."], "caution": "Some of these results are doubtful; see the notes after them.", "structure": {"cell": {"a": 6.244}, "sites": [["Pt", "4a", 0.2572, 0.2572, 0.2572], ["Sb", "4a", 0.6285, 0.6285, 0.6285], ["S", "4a", 0.8619, 0.8619, 0.8619]], "relaxed_in": "r²SCAN", "starting_structure": "a calculated one from the Materials Project", "slab": {"atoms": 24, "thickness_A": 12.5, "surface_cell": {"a": 6.24, "b": 6.24, "gamma": 90.0}}}, "values": {"surface_energy_J_per_m2": 0.37, "work_function_eV": 4.97, "tensile_surface_stress_averaged_over_directions_N_per_m": 3.3, "outer_atoms_move_out_from_slab_middle_A": {"S": -0.09, "Sb": 0.09}}, "ground_state": {"method": "r²SCAN", "program": "dft", "energy_above_hull_meV_per_atom": 29, "magnetic_order": "none"}, "notes_on_the_results": {"notes": ["The slab has a gap of 0.11 eV, at whose middle the Fermi level is taken.", "The atoms of so soft a crystal can stay where the learned potential left them, with forces under the limit, so the outer atoms' moves are unsure."]}, "run_times": {"this_property": ["The learned potential PET-OMat, first guess at the structure, which DFT may not use (12 atoms): 11 s on 4 vCPUs (AMD EPYC).", "The learned potential PET-OMat, screening and relaxations of candidate slabs, 3 runs (at most 112 atoms): from 77 s (1 face) to 3.5 min (8 faces) on 16 vCPUs (AMD EPYC), summing to 6.3 min.", "r²SCAN relaxation in a fixed cell, 3 runs (cell with vacuum): from 44 s (24 atoms, 36 k-points, 6 steps) to 1.9 min (48 atoms, 18 k-points, 7 steps) on 16 vCPUs (AMD EPYC), summing to 4.0 min.", "r²SCAN single point, 6 runs: from 25 s (12 atoms, 891 k-points) to 86 s (48 atoms, 36 k-points, cell with vacuum) on 16 vCPUs (AMD EPYC), summing to 5.0 min.", "r²SCAN single point with band energies, 2 runs (cell with vacuum): 54 s (24 atoms, 81 k-points, bands at 16 k-points) and 2.0 min (48 atoms, 36 k-points, bands at 14 k-points) on 16 vCPUs (AMD EPYC).", "Together these used 4.9 vCPU-hours.", "These runs were for 3 cuts of its faces together."]}}